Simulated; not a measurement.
{"material": "amorphous Zn₅₆Si₂₄In₁₂Ga₈ oxide", "family": "amorphous oxide semiconductors", "design": {"base": "Zn", "second": "In", "second_percent": 12, "third": "Si", "third_percent": 24, "fourth": "Ga", "fourth_percent": 8}, "nominal_atomic_percent": {"Ga": 3.42, "In": 5.13, "O": 57.26, "Si": 10.26, "Zn": 23.93}, "method": "One cell of this glass, which learned potentials quenched from the melt and DFT then relaxed. One cell's values scatter about the glass's. Springs kept the hot anions from pairing. So fast a quench leaves more disorder than a real glass has, and the composition may really crystallise or unmix. VASP then calculated the cells in r²SCAN+rVV10 at one k-point, without spin. A cell counts as relaxed if no force is over 0.15 eV/Å. A learned potential proposes how the ions follow a strain or a field, and directions in which it slides are pinned. That can leave one cell's modulus a fifth too high. The moduli are Voigt's averages, an upper bound. Neighbours are counted within 1.32 times the cation's usual distance to its three nearest anions, and their means are over the cations. The mean bond length averages each kind of bond's median. The formation energy is from the elements' crystals and molecules, whose runs had their own cutoff and k-meshes, with no correction. The electrons' responses are plain r²SCAN's. ε∞ is from our DFT code, by perturbation theory on a 3×3×3 mesh, with the cells as VASP had relaxed them. The ions' part of κ is VASP's, with Born charges from a finite field at one k-point. The spectrum is VASP's, of independent electrons on a 3×3×3 mesh, with the empty bands raised by HSE06's shift. Tauc's line is fitted where α is 30,000 to 200,000 per cm, and no gap is given where it ends well below the cells' lowest transitions. The index is at 633 nm, from our DFT code's ε∞, with that spectrum's dispersion.", "check_against_measurements": {"summary": "Against measurements on dense films and bulk glasses of oxides and oxynitrides, this method's mean error, and its root-mean-square error in a change, were: density 1% low and 5% (45 cases); Young's modulus 18% low and 21% (29 cases); index 1% high and 3% (34 cases); dielectric constant κ 3% low and 37% (76 cases); Tauc gap 13% low and 23% (31 cases, and 1 with no value). Over amorphous materials of all sorts, they were 1% high and 2% for 50 bond lengths, and 1% high and 13% for 53 coordination numbers. No formation energy or thermal conductivity was compared. Those cases had ε∞ from VASP's finite field at one k-point, so the index and κ with our DFT code's ε∞ haven't been compared with measurements.", "properties": {"density": {"bar": "met", "least_change_taken_as_resolved": "12%"}, "Young's modulus": {"bar": "missed, with an error in a change of 21% (23% among films), against a bar of 11% and 64% for predicting no change", "least_change_taken_as_resolved": "26%"}, "refractive index": {"bar": "missed, with an error in a change of 4.1% among films, against a bar of 3.5% and 19% for predicting no change", "least_change_taken_as_resolved": "7%"}, "dielectric constant κ": {"bar": "missed, with an error in a change of 37% (45% among films), against a bar of 15% and 90% for predicting no change", "least_change_taken_as_resolved": "57%"}, "mean bond length": {"bar": "missed, with an error in a change of 2.7% among films, against a bar of 2% and 22% for predicting no change", "least_change_taken_as_resolved": "4%"}, "mean coordination number": {"bar": "missed, with an error in a change of 13% (15% among films), against a bar of 10% and 69% for predicting no change", "least_change_taken_as_resolved": "17%"}}}, "atoms_in_the_cell": {"Ga": 3, "In": 5, "O": 55, "Si": 10, "Zn": 23}, "density_g_per_cm3": 4.829, "youngs_modulus_gpa": 69.543, "mean_coordination": 4.268, "mean_bond_length_angstrom": 1.917, "formation_energy_ev_per_atom": -2.052, "static_dielectric_constant": 12.194, "refractive_index": 1.884, "bulk_modulus_gpa": 77.001, "shear_modulus_gpa": 25.767, "electronic_dielectric_constant": 3.441, "hse06_gap_between_levels_at_gamma_ev": 3.129, "failures": [], "structure_from_the_learned_potential": {"cubic_cell_side_angstrom": 10.714, "positions_angstrom": {"Ga": [[0.436, 10.421, 5.014], [3.262, 8.418, 2.297], [2.734, 0.631, 0.966]], "In": [[9.979, 0.622, 10.622], [1.554, 9.854, 8.15], [3.688, 3.611, 0.745], [8.774, 3.131, 8.387], [8.283, 3.013, 3.048]], "O": [[4.818, 4.595, 2.251], [8.356, 4.173, 10.17], [1.537, 9.418, 6.084], [3.579, 7.085, 6.29], [7.307, 7.867, 0.382], [9.554, 10.461, 6.087], [3.47, 10.261, 2.397], [1.842, 8.105, 1.27], [4.717, 2.469, 7.273], [7.075, 0.937, 6.255], [0.1, 7.556, 7.334], [1.075, 1.281, 4.375], [4.895, 7.772, 1.887], [8.727, 10.047, 1.062], [7.995, 8.323, 2.86], [5.762, 7.21, 7.863], [0.901, 0.105, 1.177], [6.278, 10.588, 2.664], [10.434, 10.043, 8.998], [5.148, 5.961, 4.42], [10.555, 2.366, 9.445], [6.353, 3.558, 4.212], [3.494, 8.478, 8.524], [2.999, 7.645, 3.967], [10.27, 9.514, 3.662], [7.576, 9.216, 7.863], [1.43, 3.455, 6.448], [2.485, 3.571, 9.413], [0.188, 6.771, 4.283], [9.32, 2.332, 6.495], [9.888, 7.608, 1.116], [4.78, 10.649, 7.938], [9.069, 6.774, 9.17], [5.515, 9.576, 10.129], [9.766, 2.156, 1.593], [4.021, 0.792, 5.403], [2.436, 0.99, 7.544], [9.506, 4.2, 4.148], [7.276, 1.806, 9.138], [7.452, 5.25, 1.478], [7.067, 2.686, 1.395], [9.748, 4.992, 7.37], [4.299, 1.613, 0.533], [0.888, 5.791, 9.155], [2.796, 5.515, 0.248], [5.296, 8.624, 4.961], [8.117, 7.219, 5.788], [2.873, 10.401, 9.939], [5.643, 4.117, 10.365], [3.526, 5.818, 8.469], [3.673, 3.663, 4.431], [10.684, 5.021, 1.25], [7.059, 4.039, 7.278], [1.97, 2.485, 1.381], [8.585, 1.228, 4.144]], "Si": [[10.304, 6.287, 8.221], [4.327, 7.315, 4.832], [4.222, 9.807, 9.266], [7.072, 4.014, 0.437], [3.974, 1.054, 6.989], [2.398, 5.173, 9.415], [4.162, 7.125, 7.812], [8.518, 8.422, 1.307], [4.945, 4.375, 3.864], [8.62, 1.063, 5.781]], "Zn": [[7.196, 7.828, 9.181], [0.334, 3.28, 0.457], [0.592, 1.569, 2.599], [1.209, 6.425, 0.933], [0.407, 9.102, 1.995], [5.841, 1.251, 1.463], [1.382, 2.594, 8.13], [7.846, 5.555, 6.532], [8.271, 10.35, 3.084], [6.891, 0.256, 8.18], [1.383, 7.577, 5.498], [5.888, 6.246, 1.86], [9.101, 5.885, 0.263], [10.558, 5.382, 3.123], [9.236, 7.741, 4.306], [10.471, 3.819, 5.749], [6.671, 8.364, 6.318], [9.475, 9.051, 7.568], [2.427, 2.472, 5.118], [6.217, 2.757, 5.975], [4.771, 10.422, 4.0], [5.808, 3.159, 8.704], [5.929, 9.221, 1.254]]}}, "structure_relaxed_by_dft": {"cubic_cell_side_angstrom": 10.584, "positions_angstrom": {"Ga": [[0.45, 10.303, 4.927], [3.122, 8.35, 2.388], [2.646, 0.659, 0.939]], "In": [[9.541, 0.691, 10.377], [1.413, 9.874, 8.057], [3.674, 3.55, 0.838], [8.538, 3.054, 8.329], [8.042, 2.951, 2.981]], "O": [[4.656, 4.595, 2.363], [8.105, 4.229, 9.985], [1.584, 9.338, 6.019], [3.96, 7.156, 6.395], [7.118, 7.779, 0.34], [9.433, 10.272, 6.013], [3.268, 10.197, 2.434], [1.748, 8.04, 1.296], [4.725, 2.282, 7.425], [6.974, 0.792, 6.349], [0.139, 7.424, 7.118], [1.026, 1.341, 4.331], [4.706, 7.694, 1.81], [8.678, 9.819, 1.105], [7.731, 8.166, 2.868], [6.093, 6.463, 7.887], [0.801, 0.216, 0.967], [6.169, 0.043, 2.374], [10.16, 9.894, 8.858], [5.275, 6.027, 4.369], [10.385, 2.407, 9.277], [6.276, 3.506, 4.233], [4.13, 7.954, 8.894], [3.0, 7.549, 4.083], [10.129, 9.413, 3.58], [7.376, 8.984, 7.802], [1.347, 3.565, 6.342], [2.437, 3.416, 9.348], [0.202, 6.649, 4.158], [9.17, 2.272, 6.472], [9.673, 7.372, 1.238], [4.55, 10.236, 7.65], [9.165, 6.733, 9.108], [5.545, 9.955, 10.012], [9.52, 2.151, 1.553], [4.059, 0.964, 5.289], [2.332, 1.054, 7.37], [9.302, 4.141, 4.037], [7.647, 1.365, 9.483], [7.336, 5.224, 1.544], [6.79, 2.721, 1.339], [9.512, 4.926, 7.277], [4.179, 1.58, 0.431], [1.031, 5.687, 8.854], [2.872, 5.479, 0.155], [5.322, 8.722, 4.764], [8.05, 7.221, 5.751], [2.805, 10.034, 9.7], [5.458, 4.199, 10.236], [3.711, 5.399, 8.23], [3.714, 3.849, 4.796], [0.086, 4.906, 1.149], [6.876, 3.896, 7.195], [1.954, 2.505, 1.528], [8.341, 1.191, 4.147]], "Si": [[10.257, 6.17, 8.037], [4.422, 7.363, 4.844], [4.249, 9.567, 9.136], [6.874, 4.075, 0.449], [3.896, 0.992, 6.904], [2.461, 5.012, 9.24], [4.522, 6.778, 7.858], [8.321, 8.226, 1.336], [4.917, 4.409, 3.956], [8.483, 0.997, 5.766]], "Zn": [[7.308, 7.485, 9.044], [0.417, 3.151, 0.411], [0.463, 1.541, 2.554], [1.302, 6.331, 0.901], [0.271, 9.11, 1.808], [6.04, 1.112, 0.584], [1.265, 2.632, 7.972], [7.583, 5.571, 6.546], [8.032, 10.242, 3.014], [6.807, 0.161, 8.287], [1.324, 7.505, 5.389], [5.835, 6.265, 2.062], [9.087, 5.723, 0.267], [10.399, 5.264, 3.004], [9.134, 7.625, 4.209], [10.225, 3.816, 5.651], [6.727, 8.581, 6.036], [9.295, 8.824, 7.424], [2.378, 2.551, 5.052], [6.032, 2.56, 5.919], [4.743, 10.555, 3.757], [5.269, 3.893, 8.345], [5.77, 9.107, 1.215]]}}, "run_times": ["r²SCAN response to a field in our DFT code, 4 runs (96 to 103 atoms): 22 to 30 s each on one H100."]}